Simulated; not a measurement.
{"material": "amorphous Si₂Ta₂O₉ on Si", "family": "amorphous insulators on silicon, germanium and other cubic channels", "design": {"channel": "Si", "host": "Ta", "guest": "Si", "share": 0.5, "nitrogen": 0}, "what": "one periodic stack of amorphous Si₂Ta₂O₉ and Si(001), with two interfaces", "formula": "Ta18O97Si106", "method": "A stack is periodic, with two abrupt interfaces on Si(001), and has no native oxide, interlayer, hydrogen or fixed charge. The insulator has just enough extra anions to take the electrons of the faces' cut bonds. The insulator was melted and quenched between the faces by the learned potential PET-MAD, with every mass set to 25 u, under restraints that keep the channel whole, its back bonds free of anions, the anions apart and the film unpolarised. Then r²SCAN relaxed it for up to about eight steps at one k-point, with the channel's inner planes held, and lined up the two sides by the potentials at their atoms. The insulator's edges are medians over 6 cells of the glass alone, which PET-MAD quenched and r²SCAN relaxed. They are from PBE0 with 1/ε∞ of exact exchange, in one snapshot of PET-MAD's zero-point and 300 K vibrations. The channel's edges are HSE06's at r²SCAN's lattice, with the valence edge raised as spin–orbit coupling raises r²SCAN's. The code is our DFT code, but for the channel's lattice and spin–orbit shift and the glass's ε∞, which are VASP's.", "check_against_measurements": {"summary": "This method failed its check, against internal photoemission from one group on 12 channels and photoemission from seven groups on silicon. Between channels, a change in the insulator's conduction edge over the channel's valence edge was 0.68 eV off (root mean square), where 0.5 was allowed and predicting no change gives 0.70. A change of insulator was 0.69 eV off for electrons, against 0.64, and 0.87 for holes, against 0.92. Without silica, both were about twice as far off as predicting no change. Against internal photoemission, the conduction edges of insulators other than silica lay 0.5 eV too low on silicon, on average, and 0.5 eV too high on germanium. Barriers for holes were 0.7 eV too high on average, and Al₂O₃'s and HfO₂'s on silicon 0.9 to 2.3 eV too high. Nine of the alloy channels weren't compared, SiGe among them. The channel's gap, which the barrier for electrons subtracts, is unchecked, as are the density, the permittivity and the bonds.", "properties": {}}, "caveats": ["The potential feels no long-range field, and it sets where the ions near the interface end up, and so the interface's dipole. Melting eight pairs again in r²SCAN moved their mean barriers by up to 0.7 eV, and the standard errors leave that out.", "A stack has a gap if r²SCAN gives it over 0.3 eV at its one k-point. The others are averaged in, and the mean is unsound if they are the majority.", "By our own rule, a cell is partly crystallised if its cations' strongest Bragg peak is over half a perfect crystal's. Glassy ones have 0.15 to 0.4 of it, and some lie between.", "The hybrid's gaps of these glasses can miss those of real films by about 2 eV either way. Silica's is 9.9 eV against a measured 8.9 (Afanas'ev and Stesmans, 2000)."], "against_photoemission": "This very pair wasn't compared. In the check's Si₀.₆Hf₀.₄O₂ on Si, the insulator's conduction edge over the channel's valence edge is 0.28 eV above one group's measured value, and the barrier for holes is 1.22 eV above one group's measured value. In the check's SiO₂ on Si, the insulator's conduction edge over the channel's valence edge is 0.11 eV below the median of 3 series of measurements (whose values span 0.2 eV), and the barrier for holes is 1.13 eV above the median of 5 series of measurements (whose values span 0.5 eV). In the check's Ta₂O₅ on Si, the barrier for holes is 0.53 eV above one group's measured value. This design may miss by another amount.", "this_stack": {"electron_barrier_ev": 0.281, "hole_barrier_ev": 5.36, "r2scan_gap_at_one_k_point_ev": 0.069}, "mean_of_all_stacks": {"electron_barrier_ev": 0.954, "hole_barrier_ev": 4.686, "percent_with_a_gap": 60.0}, "partly_crystallised": false, "strongest_bragg_peak_of_the_cations": 0.248, "mean_atom_of_the_channel_faces": {"bonds_to_insulator_anions": 2.062, "bonds_to_insulator_cations": 0.0, "bonds_along_the_face": 0.0, "share_with_under_four_bonds": 0.0}, "largest_force_left_ev_angstrom": 0.055, "quench_ps": 13.8, "structure_from_learned_potential": {"lattice_angstrom": [[10.88, 0.0, 0.0], [0.0, 10.88, 0.0], [0.0, 0.0, 33.88]], "sites_fractional": [["Si", 0.9895, 0.9888, 0.4015], ["Si", 0.2733, 0.2652, 0.4064], ["Si", 0.0075, 0.5092, 0.4034], ["Si", 0.2034, 0.7261, 0.4028], ["Si", 0.5172, 0.0125, 0.3998], ["Si", 0.7164, 0.2213, 0.3959], ["Si", 0.4748, 0.4804, 0.3943], ["Si", 0.7789, 0.7813, 0.4006], ["Si", 0.1202, 0.3652, 0.3659], ["Si", 0.3674, 0.1186, 0.3634], ["Si", 0.1157, 0.8712, 0.3595], ["Si", 0.3621, 0.6309, 0.3624], ["Si", 0.6173, 0.3692, 0.357], ["Si", 0.87, 0.118, 0.3602], ["Si", 0.6278, 0.8746, 0.3602], ["Si", 0.8695, 0.6206, 0.3631], ["Si", 0.9973, 0.2472, 0.3226], ["Si", 0.2464, 0.9956, 0.3219], ["Si", 0.9939, 0.7439, 0.3207], ["Si", 0.2436, 0.4957, 0.3228], ["Si", 0.4906, 0.2419, 0.3202], ["Si", 0.7481, 0.9979, 0.3193], ["Si", 0.4965, 0.7485, 0.3223], ["Si", 0.7474, 0.4983, 0.3212], ["Si", 0.125, 0.125, 0.281], ["Si", 0.375, 0.375, 0.281], ["Si", 0.125, 0.625, 0.281], ["Si", 0.375, 0.875, 0.281], ["Si", 0.625, 0.125, 0.281], ["Si", 0.875, 0.375, 0.281], ["Si", 0.625, 0.625, 0.281], ["Si", 0.875, 0.875, 0.281], ["Si", 0.0, 0.0, 0.2408], ["Si", 0.25, 0.25, 0.2408], ["Si", 0.0, 0.5, 0.2408], ["Si", 0.25, 0.75, 0.2408], ["Si", 0.5, 0.0, 0.2408], ["Si", 0.75, 0.25, 0.2408], ["Si", 0.5, 0.5, 0.2408], ["Si", 0.75, 0.75, 0.2408], ["Si", 0.125, 0.375, 0.2007], ["Si", 0.375, 0.125, 0.2007], ["Si", 0.125, 0.875, 0.2007], ["Si", 0.375, 0.625, 0.2007], ["Si", 0.625, 0.375, 0.2007], ["Si", 0.875, 0.125, 0.2007], ["Si", 0.625, 0.875, 0.2007], ["Si", 0.875, 0.625, 0.2007], ["Si", 0.0, 0.25, 0.1606], ["Si", 0.25, 0.0, 0.1606], ["Si", 0.0, 0.75, 0.1606], ["Si", 0.25, 0.5, 0.1606], ["Si", 0.5, 0.25, 0.1606], ["Si", 0.75, 0.0, 0.1606], ["Si", 0.5, 0.75, 0.1606], ["Si", 0.75, 0.5, 0.1606], ["Si", 0.125, 0.125, 0.1204], ["Si", 0.375, 0.375, 0.1204], ["Si", 0.125, 0.625, 0.1204], ["Si", 0.375, 0.875, 0.1204], ["Si", 0.625, 0.125, 0.1204], ["Si", 0.875, 0.375, 0.1204], ["Si", 0.625, 0.625, 0.1204], ["Si", 0.875, 0.875, 0.1204], ["Si", 0.9931, 0.008, 0.0804], ["Si", 0.2542, 0.2493, 0.0816], ["Si", 0.0055, 0.499, 0.0797], ["Si", 0.2503, 0.7495, 0.0794], ["Si", 0.4989, 0.0015, 0.0802], ["Si", 0.7508, 0.2483, 0.0777], ["Si", 0.5021, 0.4949, 0.0806], ["Si", 0.7496, 0.7545, 0.083], ["Si", 0.1407, 0.3778, 0.0401], ["Si", 0.3839, 0.1357, 0.0419], ["Si", 0.1237, 0.8858, 0.0433], ["Si", 0.3833, 0.6226, 0.0408], ["Si", 0.6209, 0.3693, 0.0376], ["Si", 0.878, 0.1323, 0.0343], ["Si", 0.6305, 0.8783, 0.0419], ["Si", 0.8812, 0.638, 0.0447], ["Si", 0.0455, 0.2343, 0.9991], ["Si", 0.2399, 0.0256, 0.0061], ["Si", 0.9737, 0.7906, 0.0043], ["Si", 0.2845, 0.4838, 0.9984], ["Si", 0.5124, 0.3097, 0.978], ["Si", 0.7605, 0.984, 0.9977], ["Si", 0.5385, 0.7218, 0.0051], ["Si", 0.7428, 0.5248, 0.0086], ["O", 0.9841, 0.92, 0.8139], ["O", 0.6859, 0.0229, 0.9569], ["Si", 0.3857, 0.8622, 0.9427], ["O", 0.4482, 0.4906, 0.6425], ["Si", 0.9834, 0.7943, 0.5446], ["Si", 0.5838, 0.088, 0.8455], ["O", 0.7004, 0.1263, 0.8187], ["O", 0.6077, 0.1402, 0.8909], ["O", 0.5149, 0.5257, 0.7163], ["O", 0.2222, 0.5422, 0.665], ["Ta", 0.2942, 0.4975, 0.6143], ["Ta", 0.5999, 0.1638, 0.6912], ["O", 0.4586, 0.1015, 0.4935], ["Ta", 0.3306, 0.1077, 0.7931], ["O", 0.5725, 0.9399, 0.8445], ["O", 0.42, 0.9591, 0.7828], ["Ta", 0.9953, 0.6028, 0.7871], ["O", 0.8674, 0.8821, 0.9864], ["O", 0.2073, 0.0221, 0.8206], ["Si", 0.1788, 0.3751, 0.7721], ["O", 0.8618, 0.4316, 0.7692], ["O", 0.9475, 0.4577, 0.4452], ["Ta", 0.3825, 0.2583, 0.4979], ["O", 0.7885, 0.9648, 0.7683], ["O", 0.3819, 0.3838, 0.9795], ["O", 0.2971, 0.766, 0.9198], ["O", 0.951, 0.9949, 0.6485], ["O", 0.6099, 0.1262, 0.4114], ["O", 0.3388, 0.1975, 0.5504], ["Si", 0.4502, 0.9557, 0.4865], ["Si", 0.8294, 0.3888, 0.4639], ["O", 0.1389, 0.1217, 0.9873], ["O", 0.2943, 0.6583, 0.5055], ["O", 0.2731, 0.697, 0.7321], ["O", 0.8923, 0.8741, 0.4119], ["O", 0.4864, 0.7789, 0.9644], ["O", 0.4997, 0.0326, 0.6794], ["O", 0.3348, 0.1282, 0.7347], ["Si", 0.5361, 0.5422, 0.8309], ["O", 0.8443, 0.4717, 0.9769], ["O", 0.8857, 0.3324, 0.6978], ["O", 0.8704, 0.1927, 0.7642], ["Si", 0.3781, 0.5558, 0.5254], ["O", 0.3787, 0.5751, 0.573], ["Ta", 0.0703, 0.9514, 0.6865], ["O", 0.3119, 0.814, 0.8384], ["O", 0.8567, 0.8225, 0.5219], ["O", 0.5467, 0.4473, 0.8669], ["O", 0.2247, 0.562, 0.9615], ["O", 0.7191, 0.7547, 0.4445], ["O", 0.3253, 0.4196, 0.5159], ["O", 0.4808, 0.7252, 0.7705], ["O", 0.5201, 0.565, 0.511], ["O", 0.3219, 0.9016, 0.5039], ["O", 0.1059, 0.4711, 0.8007], ["Ta", 0.9855, 0.0651, 0.5972], ["Ta", 0.4682, 0.8251, 0.8173], ["Si", 0.7543, 0.1076, 0.7753], ["O", 0.0915, 0.7932, 0.883], ["O", 0.1422, 0.5612, 0.5954], ["O", 0.4938, 0.1683, 0.9613], ["Ta", 0.3981, 0.5822, 0.7526], ["O", 0.7735, 0.2943, 0.4331], ["Si", 0.9233, 0.3164, 0.7438], ["O", 0.4685, 0.9651, 0.9195], ["O", 0.9024, 0.7464, 0.7663], ["O", 0.3409, 0.1252, 0.6296], ["O", 0.065, 0.0604, 0.4328], ["O", 0.1433, 0.1106, 0.681], ["O", 0.0442, 0.5403, 0.9075], ["Si", 0.5799, 0.4818, 0.4765], ["O", 0.8799, 0.1138, 0.556], ["O", 0.7278, 0.4894, 0.4778], ["Ta", 0.3173, 0.0666, 0.6832], ["O", 0.0703, 0.3113, 0.746], ["O", 0.2282, 0.7895, 0.4453], ["O", 0.2743, 0.237, 0.4552], ["O", 0.4674, 0.9387, 0.4388], ["O", 0.6419, 0.6216, 0.9902], ["Si", 0.7816, 0.4633, 0.8101], ["O", 0.0284, 0.3162, 0.9588], ["Ta", 0.8683, 0.293, 0.5583], ["O", 0.1107, 0.6125, 0.4148], ["Ta", 0.1458, 0.6428, 0.7004], ["O", 0.2689, 0.4578, 0.744], ["O", 0.1157, 0.7177, 0.8028], ["O", 0.65, 0.5225, 0.7996], ["O", 0.6, 0.3637, 0.9428], ["O", 0.296, 0.9393, 0.9713], ["O", 0.2528, 0.2684, 0.7946], ["Si", 0.9168, 0.8911, 0.7724], ["O", 0.5302, 0.34, 0.4827], ["O", 0.0071, 0.9488, 0.7371], ["O", 0.0421, 0.7396, 0.9638], ["O", 0.8537, 0.31, 0.5038], ["O", 0.5349, 0.5352, 0.4347], ["O", 0.8391, 0.2889, 0.911], ["Ta", 0.7259, 0.8668, 0.4877], ["O", 0.9346, 0.2401, 0.6157], ["Si", 0.5654, 0.0717, 0.9331], ["Ta", 0.138, 0.8578, 0.8349], ["O", 0.252, 0.9099, 0.6849], ["O", 0.3737, 0.3779, 0.4073], ["O", 0.1419, 0.1247, 0.5874], ["O", 0.7434, 0.352, 0.5891], ["O", 0.4143, 0.5139, 0.8037], ["O", 0.1004, 0.7919, 0.5151], ["O", 0.7784, 0.5116, 0.9042], ["O", 0.758, 0.0122, 0.4705], ["O", 0.0275, 0.5672, 0.7308], ["Ta", 0.144, 0.6743, 0.9267], ["O", 0.5338, 0.6831, 0.8456], ["O", 0.9529, 0.6679, 0.5687], ["O", 0.0642, 0.7734, 0.6761], ["O", 0.8759, 0.5705, 0.826], ["O", 0.9838, 0.4228, 0.5595], ["O", 0.501, 0.3033, 0.6876], ["Ta", 0.6873, 0.3748, 0.8935], ["O", 0.6814, 0.446, 0.6637], ["O", 0.459, 0.1531, 0.8285], ["O", 0.648, 0.1455, 0.7435], ["O", 0.7622, 0.353, 0.8399], ["O", 0.5623, 0.8814, 0.5079], ["O", 0.0069, 0.9057, 0.5762], ["Si", 0.9979, 0.5414, 0.5887], ["Ta", 0.8246, 0.358, 0.6458], ["Si", 0.2751, 0.1919, 0.5926], ["O", 0.2572, 0.334, 0.6072], ["Si", 0.5389, 0.4468, 0.6764], ["O", 0.7241, 0.1936, 0.6567], ["Ta", 0.9245, 0.4262, 0.9305], ["Si", 0.2326, 0.7869, 0.4927], ["O", 0.923, 0.4972, 0.6287]]}, "structure_after_r2scan": {"lattice_angstrom": [[10.88, 0.0, 0.0], [0.0, 10.88, 0.0], [0.0, 0.0, 33.88]], "sites_fractional": [["Si", 0.9904, 0.9888, 0.4016], ["Si", 0.276, 0.2678, 0.4057], ["Si", 0.0102, 0.5124, 0.4017], ["Si", 0.2068, 0.7259, 0.4008], ["Si", 0.5202, 0.0148, 0.3992], ["Si", 0.717, 0.2232, 0.3955], ["Si", 0.4771, 0.4809, 0.3942], ["Si", 0.7808, 0.7825, 0.3993], ["Si", 0.1217, 0.3659, 0.3656], ["Si", 0.3682, 0.119, 0.3637], ["Si", 0.1173, 0.8728, 0.3594], ["Si", 0.3654, 0.6312, 0.3621], ["Si", 0.6183, 0.3707, 0.3568], ["Si", 0.871, 0.1195, 0.3609], ["Si", 0.6294, 0.8764, 0.36], ["Si", 0.8702, 0.6217, 0.3624], ["Si", 0.9977, 0.2474, 0.3224], ["Si", 0.2473, 0.9964, 0.3215], ["Si", 0.9955, 0.7455, 0.3204], ["Si", 0.2452, 0.4962, 0.3225], ["Si", 0.4912, 0.2424, 0.3202], ["Si", 0.75, 0.0, 0.3193], ["Si", 0.4983, 0.7499, 0.3219], ["Si", 0.7483, 0.4989, 0.3207], ["Si", 0.125, 0.125, 0.281], ["Si", 0.375, 0.375, 0.281], ["Si", 0.125, 0.625, 0.281], ["Si", 0.375, 0.875, 0.281], ["Si", 0.625, 0.125, 0.281], ["Si", 0.875, 0.375, 0.281], ["Si", 0.625, 0.625, 0.281], ["Si", 0.875, 0.875, 0.281], ["Si", 0.0, 0.0, 0.2408], ["Si", 0.25, 0.25, 0.2408], ["Si", 0.0, 0.5, 0.2408], ["Si", 0.25, 0.75, 0.2408], ["Si", 0.5, 0.0, 0.2408], ["Si", 0.75, 0.25, 0.2408], ["Si", 0.5, 0.5, 0.2408], ["Si", 0.75, 0.75, 0.2408], ["Si", 0.125, 0.375, 0.2007], ["Si", 0.375, 0.125, 0.2007], ["Si", 0.125, 0.875, 0.2007], ["Si", 0.375, 0.625, 0.2007], ["Si", 0.625, 0.375, 0.2007], ["Si", 0.875, 0.125, 0.2007], ["Si", 0.625, 0.875, 0.2007], ["Si", 0.875, 0.625, 0.2007], ["Si", 0.0, 0.25, 0.1606], ["Si", 0.25, 0.0, 0.1606], ["Si", 0.0, 0.75, 0.1606], ["Si", 0.25, 0.5, 0.1606], ["Si", 0.5, 0.25, 0.1606], ["Si", 0.75, 0.0, 0.1606], ["Si", 0.5, 0.75, 0.1606], ["Si", 0.75, 0.5, 0.1606], ["Si", 0.125, 0.125, 0.1204], ["Si", 0.375, 0.375, 0.1204], ["Si", 0.125, 0.625, 0.1204], ["Si", 0.375, 0.875, 0.1204], ["Si", 0.625, 0.125, 0.1204], ["Si", 0.875, 0.375, 0.1204], ["Si", 0.625, 0.625, 0.1204], ["Si", 0.875, 0.875, 0.1204], ["Si", 0.9942, 0.0065, 0.0803], ["Si", 0.2564, 0.2466, 0.0814], ["Si", 0.006, 0.4991, 0.08], ["Si", 0.2506, 0.7488, 0.0797], ["Si", 0.4956, 0.0047, 0.0799], ["Si", 0.7509, 0.2483, 0.0777], ["Si", 0.5036, 0.4931, 0.0803], ["Si", 0.7498, 0.7548, 0.0831], ["Si", 0.1408, 0.3775, 0.0406], ["Si", 0.3915, 0.1446, 0.0388], ["Si", 0.1276, 0.8865, 0.0428], ["Si", 0.3835, 0.622, 0.0412], ["Si", 0.6256, 0.3712, 0.0367], ["Si", 0.8778, 0.1315, 0.0343], ["Si", 0.6288, 0.8796, 0.0425], ["Si", 0.884, 0.6394, 0.045], ["Si", 0.0456, 0.2338, 0.9999], ["Si", 0.2425, 0.029, 0.0064], ["Si", 0.9758, 0.7915, 0.0052], ["Si", 0.2872, 0.48, 0.9993], ["Si", 0.5092, 0.2995, 0.9804], ["Si", 0.7617, 0.9807, 0.9983], ["Si", 0.5388, 0.7225, 0.0059], ["Si", 0.7441, 0.5293, 0.0093], ["O", 0.9977, 0.9084, 0.8114], ["O", 0.6874, 0.0169, 0.9568], ["Si", 0.3847, 0.8627, 0.9431], ["O", 0.456, 0.4437, 0.6345], ["Si", 0.9856, 0.7834, 0.5416], ["Si", 0.5952, 0.0747, 0.8443], ["O", 0.7121, 0.109, 0.8169], ["O", 0.6157, 0.127, 0.8893], ["O", 0.512, 0.526, 0.7066], ["O", 0.2588, 0.542, 0.6644], ["Ta", 0.2988, 0.4894, 0.6117], ["Ta", 0.608, 0.1474, 0.6894], ["O", 0.4623, 0.1013, 0.4939], ["Ta", 0.3428, 0.0957, 0.7908], ["O", 0.5811, 0.926, 0.8427], ["O", 0.4302, 0.9453, 0.7804], ["Ta", 0.0037, 0.5857, 0.7869], ["O", 0.8691, 0.8804, 0.9862], ["O", 0.2206, 0.0113, 0.818], ["Si", 0.19, 0.3655, 0.769], ["O", 0.8738, 0.4121, 0.7694], ["O", 0.9502, 0.4611, 0.4437], ["Ta", 0.3859, 0.2583, 0.4968], ["O", 0.8001, 0.9465, 0.7671], ["O", 0.3825, 0.3827, 0.9783], ["O", 0.2958, 0.7662, 0.9201], ["O", 0.9621, 0.9772, 0.6465], ["O", 0.6111, 0.1288, 0.4119], ["O", 0.3444, 0.2003, 0.5502], ["Si", 0.4526, 0.9555, 0.4859], ["Si", 0.834, 0.3911, 0.4626], ["O", 0.1398, 0.1236, 0.9869], ["O", 0.3, 0.6593, 0.5042], ["O", 0.2753, 0.6934, 0.7333], ["O", 0.8941, 0.8727, 0.4122], ["O", 0.4828, 0.7799, 0.9658], ["O", 0.5057, 0.0218, 0.674], ["O", 0.3477, 0.111, 0.7319], ["Si", 0.5457, 0.5237, 0.8264], ["O", 0.8434, 0.4794, 0.9755], ["O", 0.8938, 0.3214, 0.6963], ["O", 0.8797, 0.1754, 0.7613], ["Si", 0.3823, 0.5571, 0.5247], ["O", 0.3792, 0.5796, 0.5724], ["Ta", 0.0806, 0.9326, 0.6839], ["O", 0.3228, 0.7988, 0.8353], ["O", 0.8573, 0.8137, 0.5204], ["O", 0.5479, 0.4292, 0.8623], ["O", 0.2247, 0.5588, 0.9622], ["O", 0.7181, 0.7522, 0.4429], ["O", 0.3292, 0.4206, 0.5163], ["O", 0.4944, 0.7152, 0.7663], ["O", 0.5252, 0.5649, 0.5112], ["O", 0.323, 0.9019, 0.503], ["O", 0.1187, 0.4557, 0.7996], ["Ta", 0.9937, 0.052, 0.5951], ["Ta", 0.4792, 0.8119, 0.815], ["Si", 0.765, 0.0894, 0.7734], ["O", 0.0968, 0.791, 0.8819], ["O", 0.144, 0.5649, 0.6001], ["O", 0.4945, 0.1635, 0.958], ["Ta", 0.4084, 0.5779, 0.7476], ["O", 0.774, 0.2961, 0.433], ["Si", 0.9333, 0.3008, 0.7419], ["O", 0.4718, 0.958, 0.9178], ["O", 0.9108, 0.7287, 0.7665], ["O", 0.3454, 0.1384, 0.6293], ["O", 0.0641, 0.0577, 0.4341], ["O", 0.1492, 0.0958, 0.6817], ["O", 0.0427, 0.5393, 0.9076], ["Si", 0.5843, 0.4817, 0.4763], ["O", 0.8915, 0.1055, 0.5537], ["O", 0.732, 0.4884, 0.4786], ["Ta", 0.3238, 0.058, 0.6797], ["O", 0.0806, 0.297, 0.7443], ["O", 0.2352, 0.7895, 0.4433], ["O", 0.2758, 0.2361, 0.4549], ["O", 0.4703, 0.9402, 0.4385], ["O", 0.643, 0.6245, 0.99], ["Si", 0.7916, 0.4426, 0.8101], ["O", 0.0252, 0.3158, 0.9592], ["Ta", 0.8839, 0.284, 0.5557], ["O", 0.1132, 0.6146, 0.4141], ["Ta", 0.1593, 0.6217, 0.7006], ["O", 0.2698, 0.4558, 0.7395], ["O", 0.1216, 0.7006, 0.8045], ["O", 0.6632, 0.5046, 0.7965], ["O", 0.5959, 0.3569, 0.9425], ["O", 0.297, 0.9471, 0.9696], ["O", 0.2719, 0.2604, 0.7895], ["Si", 0.9287, 0.874, 0.7708], ["O", 0.5336, 0.3402, 0.4828], ["O", 0.017, 0.926, 0.7346], ["O", 0.0438, 0.7396, 0.9639], ["O", 0.866, 0.3124, 0.5022], ["O", 0.5395, 0.5351, 0.4346], ["O", 0.8355, 0.2854, 0.9126], ["Ta", 0.7259, 0.8619, 0.4864], ["O", 0.944, 0.2258, 0.6158], ["Si", 0.5681, 0.064, 0.9322], ["Ta", 0.1478, 0.8458, 0.8342], ["O", 0.2622, 0.8992, 0.6767], ["O", 0.377, 0.3795, 0.409], ["O", 0.1523, 0.1072, 0.5861], ["O", 0.7577, 0.34, 0.5865], ["O", 0.4274, 0.5002, 0.7969], ["O", 0.1023, 0.7856, 0.5121], ["O", 0.7737, 0.506, 0.9025], ["O", 0.7578, 0.0069, 0.4692], ["O", 0.0347, 0.5515, 0.7305], ["Ta", 0.1457, 0.6699, 0.928], ["O", 0.5429, 0.6659, 0.8405], ["O", 0.9591, 0.653, 0.5643], ["O", 0.0796, 0.7521, 0.6764], ["O", 0.8854, 0.5511, 0.8257], ["O", 0.0034, 0.4102, 0.5604], ["O", 0.5151, 0.2911, 0.6907], ["Ta", 0.6849, 0.3665, 0.8948], ["O", 0.6879, 0.4318, 0.6606], ["O", 0.4719, 0.1397, 0.826], ["O", 0.6578, 0.1201, 0.7413], ["O", 0.767, 0.3359, 0.8403], ["O", 0.5633, 0.8795, 0.5076], ["O", 0.0101, 0.8914, 0.5744], ["Si", 0.0053, 0.5332, 0.5881], ["Ta", 0.8336, 0.3444, 0.6432], ["Si", 0.2748, 0.1931, 0.5911], ["O", 0.236, 0.3327, 0.6034], ["Si", 0.5445, 0.4281, 0.6717], ["O", 0.7295, 0.1819, 0.6546], ["Ta", 0.9229, 0.4251, 0.931], ["Si", 0.2362, 0.7863, 0.4905], ["O", 0.9256, 0.4889, 0.6273]]}, "definitions": "The barrier for holes is the channel's valence edge less the insulator's, and that for electrons is the insulator's conduction edge less the channel's. By our own rule, the glass's valence edge passes over one filled level for every 20 anions, which in oxides usually puts it 0.2 to 0.7 eV under the highest, and with nitrogen can put it further. Its conduction edge passes over up to as many empty levels that are spread over fewer than ten atoms.", "run_times": ["r²SCAN and HSE06 on the channel's crystal in our DFT code (8 atoms): 26 s on 16 vCPUs (Intel Xeon).", "melt, quench and vibrations of the glass with PET-MAD, 6 runs (104 atoms): 1,718 to 2,191 s each on 4 vCPUs (AMD EPYC).", "r²SCAN relaxation of the glass in our DFT code, 6 runs (104 atoms): 182 to 539 s each on 16 vCPUs (AMD EPYC, Intel Xeon).", "levels of the glass in our DFT code, once with HSE06 and twice with dielectric-dependent PBE0, 6 runs (104 atoms): 229 to 577 s each on 16 vCPUs (AMD EPYC, Intel Xeon).", "melt and quench of the insulator on the channel with PET-MAD, 10 runs (221 atoms): 618 to 1,160 s each on 16 vCPUs (AMD EPYC, Intel Xeon).", "r²SCAN relaxation of the stack in our DFT code, 10 runs (221 atoms): 90 to 298 s each on 16 vCPUs (AMD EPYC, Intel Xeon)."]}